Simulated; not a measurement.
{"formula": "LaNiAsN", "space_group": "P4/nmm", "property": "orbital make-up of the electronic states", "method": {"name": "r²SCAN, with Löwdin's projections of the states", "program": "our DFT code", "known_error": "In our tests on 61 crystals, our DFT code and VASP agreed within 0.05 eV on a centre and 1 point on a share nine times in ten, but another choice of orbitals often changes a share by 10 to 60% of itself, and typically moves a centre by 0.1 eV, or by 0.3 for an early metal's d and 0.7 for a metal's p."}, "notes": ["Our DFT code projects the states on free atoms' orbitals, made orthogonal by Löwdin's method, and our own script averages over energy, so counts and shares are approximate.", "A shell's centre is the mean energy of the middle 80% of its filled states, over all its element's atoms, and its marks are the means around their 10% and 90% points. Its count includes its share of the bonds, so a formally empty shell has one too.", "What a shell has below the lowest energy that is counted, as in the 2s bands of N, O and F, is left out, so its count can be short.", "Energies are from the Fermi level, and states are counted down to −12 eV, or −17 for As 4s. A shell may have gaps between its marks, so its centre is a mean and needn't be a level. Weight in a distant band can pull a mark far out, and the centre too.", "Densities of states are of both spins, and are converged to about 5%, except beside narrow peaks and in dips. Those at the Fermi level are averaged over about 0.1 eV, so beside a steep edge they take in its tail.", "The rest of the states lies in shells that aren't named, such as most elements' outer s, or in no orbital, as between the atoms. Most metals' empty p shells aren't projected on, so their neighbours' counts and shares take in part of that weight.", "The d shell of La is wide enough to take in part of the neighbours' states, so its weight in the filled states and at the Fermi level can be too high.", "The f shell of La is empty in the free atom, so its count is mixed in from other states, and its weight in the filled states and at the Fermi level depends much on the projection."], "values": {"filled_shells": {"La 5d": {"electrons_per_atom": 1.7, "centre_eV": -3.39, "lower_mark_eV": -6.8, "upper_mark_eV": -0.5}, "La 4f": {"electrons_per_atom": 0.2, "centre_eV": -2.42, "lower_mark_eV": -5.6, "upper_mark_eV": -0.3}, "Ni 3d": {"electrons_per_atom": 8.9, "centre_eV": -2.24, "lower_mark_eV": -4.1, "upper_mark_eV": -0.8}, "As 4s": {"electrons_per_atom": 1.4, "centre_eV": -11.94, "lower_mark_eV": -15.2, "upper_mark_eV": -7.7}, "As 4p": {"electrons_per_atom": 3.3, "centre_eV": -4.9, "lower_mark_eV": -6.8, "upper_mark_eV": -1.8}, "N 2p": {"electrons_per_atom": 3.9, "centre_eV": -3.72, "lower_mark_eV": -5.7, "upper_mark_eV": -2.1}}, "states_at_the_fermi_level_per_eV_per_atom": 0.33, "mean_states_per_eV_per_atom_in_ranges_from_the_fermi_level": {"−1.5 to 0 eV": 0.5, "−0.3 to 0 eV": 0.41, "0 to 0.3 eV": 0.27, "0 to 1.5 eV": 0.24}, "shares_at_the_fermi_level_percent": {"Ni 3d": 43, "La 5d": 20, "As 4p": 18, "N 2p": 7, "La 4f": 6, "As 4s": 2, "the rest": 5}, "states_at_the_fermi_level_per_eV_per_atom_of_its_element": {"La 5d": 0.26, "La 4f": 0.078, "Ni 3d": 0.57, "As 4s": 0.031, "As 4p": 0.23, "N 2p": 0.089}}, "structure": {"origin_choice": 2, "cell": {"a": 3.898, "c": 8.399}, "sites": [["La", "2c", 0.25, 0.25, 0.3392], ["Ni", "2a", 0.75, 0.25, 0], ["As", "2c", 0.25, 0.25, 0.8532], ["N", "2c", 0.25, 0.25, 0.6263]], "relaxed_in": "r²SCAN", "starting_structure": "a calculated one from the Alexandria database"}, "ground_state": {"method": "r²SCAN", "program": "our DFT code", "energy_above_hull_meV_per_atom": 0, "magnetic_order": "none"}, "notes_on_the_results": {"notes": ["Within 1.5 eV of the Fermi level the density of states, per eV and atom and averaged over about 0.1 eV, is highest (0.75) at −0.55 eV. It stays above half of that from −0.78 to −0.12 eV. Within 1.5 eV of the Fermi level it is lowest (0.17) at +0.90 eV."]}, "run_times": {"this_property": ["Our DFT code, r²SCAN single point with density of states (8 atoms, 405 k-points, 2,312-point k-mesh for the density of states): 13 s on 16 vCPUs (AMD EPYC)."]}}